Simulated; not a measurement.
{"formula": "Cs2AgBiBr6", "space_group": "Fm-3m", "property": "the gap and the moments in a hybrid functional", "method": {"name": "a hybrid functional, starting from the crystal as relaxed in r²SCAN+rVV10", "program": "dft", "settings": {"hybrid": "r2SCANh"}, "run_in": "r²SCANh", "as_run": ["The DFT code calculated the crystal as relaxed in r²SCAN+rVV10, with no atom moved, in r²SCANh, which has 10% exact exchange at every range, with the rest of exchange and correlation from r²SCAN."], "in_general": "Bands and any moments are made self-consistent in the hybrid from the ground state's magnetic order, with atoms held and without spin–orbit coupling. The less a crystal screens, the more exact exchange it needs. In our tests against 125 nonmagnetic solids' measured gaps, HSE06 was mostly nearer where PBE0 gave under 5 eV, which averaged 0.5 too wide. PBE0 was nearer above. Beyond 6.5 eV both fell short. The DFT code gives the levels and the moments, and our own scripts find the band edges among them.", "caveats": ["Spin–orbit coupling, which is left out, may narrow this gap. In our tests on 266 insulators with bismuth, pooled over methods from PBE and r²SCAN to hybrids and G₀W₀, it took 0.45 eV off the gap in the median, and up to 1.7."]}, "notes": ["The DFT code calculated the crystal as relaxed in r²SCAN+rVV10, with no atom moved, in r²SCANh, which has 10% exact exchange at every range, with the rest of exchange and correlation from r²SCAN."], "structure": {"cell": {"a": 11.236}, "sites": [["Cs", "8c", 0.25, 0.25, 0.25], ["Ag", "4a", 0, 0, 0], ["Bi", "4b", 0.5, 0.5, 0.5], ["Br", "24e", 0.2472, 0, 0]], "relaxed_in": "r²SCAN+rVV10", "starting_structure": "a calculated one from the Materials Project"}, "values": {"band_gap_by_r²SCANh_in_eV": 2.14}, "notes_on_the_results": {"notes": ["Band gap (r²SCANh): 2.14 eV, indirect, from X to L. The least direct gap is 3.26 eV, at a point near k = (0.73, 0.52, 0.26). Spin–orbit coupling, which is left out, may narrow this gap. In our tests on 266 insulators with bismuth, pooled over methods from PBE and r²SCAN to hybrids and G₀W₀, it took 0.45 eV off the gap in the median, and up to 1.7. r²SCAN+rVV10's own gap is 1.60 eV, and its least direct gap is 2.68 eV. Here k is in the reciprocal axes of the conventional cell."]}, "run_times": {"this_calculation": ["r²SCANh single point with band energies (10 atoms, 3×3×3 k-mesh, bands at 4 k-points): 29 s on 16 vCPUs (AMD EPYC)."]}}